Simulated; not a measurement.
{"material": "amorphous La₂O₃", "defect": "interstitial Co", "method": "These results are calculated by density functional theory, in the hybrid HSE06 unless a key names another functional. The film is modelled by 6 periodic cells, with no surface, which were chosen from 9 for a low energy and a wide gap. First the learned potential PET-MAD-S 1.6 quenched them from the melt at about 400 K/ps, with springs to keep hot anions from pairing. r²SCAN then aged each by keeping whichever of over 100 local disturbances lowered it, and r²SCAN+rVV10 relaxed it to zero stress. Plain r²SCAN then relaxed its atoms once more. Each site is a random hollow of a cell. The film only relaxes about the defect, and isn't melted or annealed with it, so an impurity that was there during growth may be bonded otherwise. The search can move the defect by a bond or more, and to another place at each charge. Our plane-wave PAW DFT code relaxed each charge at fixed volume and spin, first in r²SCAN (500 eV) from distorted starts and from the neighbouring charges' structures, and then in HSE06 (450 eV) from the best of those, and at some sites also from the bond that two holes make in the cell with nothing added, at Γ. Spin–orbit coupling and zero-point motion are left out. Charged cells have Kumagai and Oba's correction, and vertical levels that of Gake et al., both in our own code, with the film's dielectric constants from perturbation theory in r²SCAN, at Γ in one to three of its cells. A carrier that is trapped away from the defect gets a point charge of its own, even in a neutral cell. Where such a neutral has one pair and no spin, the defect's point charge is shifted by the dipole of the ions' moves. With a distant carrier the correction is rough, and can be off by more than the error stated below.", "known_error": "In our tests, mostly on vacancies, H and main-group guests in oxides and nitrides, a site's thermodynamic level in HSE06 moved by 0.05 eV in VASP at the same structures (root mean square), by 0.2 in a cell four times as large, and by 0.2 with 60% more starts, which moved a mean of six sites by 0.1. Most hardly moved, and a few by 1 eV or more. Those starts moved HSE06's vertical levels by 0.4 eV, and formation energies in both HSE06 and r²SCAN by 0.2, apart from two sites in Si₃N₄. Where we compared them, HSE06's gaps of such cells lay from about 1.5 eV under measured ones (SiO₂ and AlN) to about 1 over (Nb₂O₅), so whether a level near an edge is in a real film's gap isn't settled.", "check_against_measurements": "In HSE06, eleven vertical levels in amorphous oxides were 0.9 eV from measured absorption, photoemission and detrapping energies (root mean square), which misses our bar of 0.6, though an absorption also has the attraction that these leave out. The error in a change was 1.2 eV, against 2.1 for predicting none. HSE06's thermodynamic levels in two silicate glasses failed against redox potentials in melts: under 80% of pairs were in order, and changes were worse than predicting none. A melt compensates each charge and these cells don't, and the errors follow the defect's charge, by about 1 eV for each unit.", "definitions": "A level is the Fermi level at which two relaxed charges are equal in energy, whatever barrier lies between them. A vertical level keeps the atoms of its first charge, and has no attraction between electron and hole. Each method's edges are its own highest filled and lowest empty levels of the same cell with nothing added. They can be tail states, and they and the film's own traps can lie on the miscoordinated atoms that a fast quench leaves. U is the level at which a charge gains an electron less that at which it loses one. It is given only at sites where every carrier is on or beside the defect, and the spin on the Co changes in both steps with no bond between anions made or broken, so its mean needn't be the difference of the mean levels. A carrier counts as spread if under about half of it lies in a sphere of 15 atoms' volume. So small a cell can't hold a shallow, hydrogen-like state. A state with no unpaired electron is spin-restricted. Each method has its own state of each charge, which is the lowest that it found before any correction, except that one with a spread carrier has to be 0.7 eV lower to count, and one with a carrier trapped elsewhere 0.5 eV. Charges that weren't tried can be lower, as the film itself can trap further carriers. A bond is any contact within 0.45 Å of the covalent radii's sum that no third atom bridges at over 80°. But two cations, or two anions, that have two N or O neighbours in common count as bonded only if they share a filled orbital near the gap. Formation energies have the Fermi level at the method's own valence edge, and exchange atoms with fcc Co. They leave out what the glass itself gained, where undoing the defect shows a gain. If the Co held all the change, its formal valence would be the charge. An atom's spin or share is that in its Voronoi cell. Where a state lists contacts between the film's cations, two that have an N or O neighbour in common appear only if they share a filled orbital near the gap. A real bond can be missing from that list.", "charges_tried": ["+4", "+3", "+2", "+1", "0"], "site": "6 of 6", "place_angstrom": [4.59, 11.9, 9.69], "the_host_cells_atoms_by_number_of_bonds_in_r2scan": {"La": {"5": 3, "6": 23, "7": 14, "8": 2}, "O": {"3": 3, "4": 44, "5": 16}}, "structure_before_relaxing_made_from_the_r2scan_host": {"lattice_angstrom": [[11.763, 0.133, 0.508], [0.148, 12.619, -0.641], [0.507, -0.644, 12.442]], "positions_angstrom": {"La1": [4.9, 6.65, 0.11], "La2": [3.25, 6.05, 3.95], "La3": [11.26, 0.66, 9.32], "La4": [10.27, 8.8, 2.62], "La5": [2.39, 3.33, 6.77], "La6": [8.41, 4.09, 10.87], "La7": [2.24, -0.14, 11.68], "La8": [8.56, 5.63, 2.0], "La9": [11.44, 1.19, 5.77], "La10": [11.15, 10.33, 11.17], "La11": [7.39, 9.09, 0.15], "La12": [10.57, 4.49, 8.13], "La13": [5.77, 4.69, 7.75], "La14": [5.37, 11.52, 13.13], "La15": [9.02, 0.75, 11.76], "La16": [5.88, 3.0, 1.33], "La17": [10.83, 2.67, 1.48], "La18": [8.22, 11.24, 5.18], "La19": [4.63, 0.29, 8.05], "La20": [3.09, 0.0, 4.68], "La21": [10.42, 10.08, 7.62], "La22": [5.29, 2.91, 4.64], "La23": [7.67, 7.21, 9.2], "La24": [2.41, 2.78, 2.23], "La25": [2.46, 9.59, 0.31], "La26": [1.73, 9.49, 4.25], "La27": [8.2, 12.56, 1.99], "La28": [4.46, 2.84, 10.71], "La29": [0.79, 7.15, 7.1], "La30": [11.17, 6.83, 11.3], "La31": [8.42, 7.64, 5.76], "La32": [1.03, 3.37, 10.28], "La33": [7.15, 10.84, 9.11], "La34": [8.69, 2.94, 4.54], "La35": [11.38, 5.59, 4.7], "La36": [5.13, 8.79, 6.54], "La37": [3.19, 6.36, 9.71], "La38": [1.31, 6.09, 0.81], "La39": [11.7, 11.97, 2.15], "La40": [7.97, 1.79, 7.76], "La41": [2.54, 10.24, 7.99], "La42": [5.28, 9.07, 2.79], "O43": [1.47, 4.91, 2.9], "O44": [10.33, 1.34, 3.71], "O45": [7.55, 0.8, 4.77], "O46": [3.27, 7.17, 1.8], "O47": [4.41, 1.22, 3.04], "O48": [1.11, 7.24, 4.57], "O49": [9.79, 9.48, 5.41], "O50": [9.73, 9.42, 0.28], "O51": [0.74, 4.85, 6.16], "O52": [6.69, 0.79, 0.65], "O53": [1.86, 7.25, 11.5], "O54": [3.02, 7.94, 7.86], "O55": [6.02, 2.31, 9.01], "O56": [9.95, 2.95, 6.5], "O57": [3.56, 10.74, 2.41], "O58": [0.97, 1.09, 1.41], "O59": [6.95, 3.37, 6.25], "O60": [11.13, 8.57, 9.47], "O61": [6.77, 7.31, 1.73], "O62": [8.06, 9.31, 7.71], "O63": [3.36, 11.28, 6.01], "O64": [6.32, 3.8, 12.03], "O65": [1.75, 2.03, 4.67], "O66": [10.68, 6.77, 1.2], "O67": [4.11, 1.57, 6.24], "O68": [8.5, 3.43, 0.53], "O69": [10.13, 4.22, 3.13], "O70": [8.18, 4.81, 8.68], "O71": [12.67, 11.51, 9.62], "O72": [6.72, 9.39, 4.86], "O73": [3.74, 2.07, 0.28], "O74": [3.93, 10.87, 11.56], "O75": [0.88, 9.51, 6.49], "O76": [3.46, 4.86, 11.63], "O77": [0.66, 9.4, 2.09], "O78": [10.22, 12.44, 6.68], "O79": [3.91, 8.33, 4.59], "O80": [7.13, 3.88, 3.13], "O81": [4.99, 10.53, 8.24], "O82": [4.28, 4.15, 2.76], "O83": [9.38, 6.87, 3.82], "O84": [7.45, 9.13, 10.51], "O85": [1.0, 11.84, 3.81], "O86": [10.2, 6.61, 6.96], "O87": [9.74, 0.25, 0.97], "O88": [6.65, 10.83, 1.75], "O89": [8.63, 6.46, 11.32], "O90": [9.62, 11.54, 9.63], "O91": [4.85, 8.98, 0.29], "O92": [0.86, 3.81, 0.19], "O93": [3.5, 4.12, 8.79], "O94": [6.42, 6.92, 7.04], "O95": [0.72, 11.12, -0.45], "O96": [9.54, 11.03, 2.99], "O97": [9.22, 2.01, 9.71], "O98": [11.63, 1.48, 11.48], "O99": [3.16, 1.04, 9.76], "O100": [0.98, 5.73, 9.03], "O101": [10.74, 4.51, 10.67], "O102": [6.94, -0.33, 7.74], "O103": [5.66, 6.17, 9.94], "O104": [4.16, 4.63, 5.79], "O105": [12.28, 2.61, 8.56], "Co106": [4.59, 11.9, 9.69]}}, "gap_in_hse06_ev": 4.62, "gap_in_r2scan_ev": 3.64, "levels": [{"charges": "+4/+3", "above_valence_edge_in_hse06_ev": 0.2, "below_conduction_edge_in_hse06_ev": 4.43, "above_valence_edge_in_r2scan_ev": 0.17}, {"charges": "+3/+2", "above_valence_edge_in_hse06_ev": 1.5, "below_conduction_edge_in_hse06_ev": 3.12, "above_valence_edge_in_r2scan_ev": 1.17}, {"charges": "+2/+1", "above_valence_edge_in_hse06_ev": 3.6, "below_conduction_edge_in_hse06_ev": 1.02, "above_valence_edge_in_r2scan_ev": 2.53}, {"charges": "+1/0", "above_valence_edge_in_hse06_ev": 3.96, "below_conduction_edge_in_hse06_ev": 0.66, "above_valence_edge_in_r2scan_ev": 2.98}], "vertical_levels": [{"from_charge": "+4", "to_charge": "+3", "above_valence_edge_in_hse06_ev": 1.55, "below_conduction_edge_in_hse06_ev": 3.08}, {"from_charge": "+3", "to_charge": "+2", "above_valence_edge_in_hse06_ev": 2.64, "below_conduction_edge_in_hse06_ev": 1.99}, {"from_charge": "+2", "to_charge": "+3", "above_valence_edge_in_hse06_ev": 0.36, "below_conduction_edge_in_hse06_ev": 4.26}, {"from_charge": "+1", "to_charge": "+2", "above_valence_edge_in_hse06_ev": 2.11, "below_conduction_edge_in_hse06_ev": 2.52}, {"from_charge": "0", "to_charge": "+1", "above_valence_edge_in_hse06_ev": 2.89, "below_conduction_edge_in_hse06_ev": 1.74}], "u_by_charge_in_hse06_ev": {"+3": 1.3, "+2": 2.1, "+1": 0.36}, "states_in_hse06": [{"charge": "+4", "unpaired_electrons": 3, "carriers": "on or beside the defect", "lowest_of_the_charges_tried_at_fermi_levels": "below 0.20 eV", "formation_energy_in_r2scan_ev": -5.41, "correction_included_in_hse06_ev": 1.57, "bonds_of_the_added_Co": "O at 1.73, O at 1.75, O at 1.77, O at 1.80 Å", "atoms_with_most_spin": [{"atom": "Co106", "spin": 2.32}, {"atom": "O91", "spin": 0.19, "from_the_added_atom_angstrom": 1.7, "bonds": "Co at 1.73, La at 2.45, La at 2.50, La at 2.87 Å"}, {"atom": "O74", "spin": 0.17, "from_the_added_atom_angstrom": 1.8, "bonds": "Co at 1.75, La at 2.51, La at 2.64, La at 2.67 Å"}, {"atom": "O81", "spin": 0.17, "from_the_added_atom_angstrom": 1.8, "bonds": "Co at 1.77, La at 2.54, La at 2.69, La at 2.83, La at 3.07 Å"}], "other_minima": [{"uncorrected_energy_over_this_in_hse06_ev": -0.39, "unpaired_electrons": 3, "carriers": "some trapped elsewhere in the film"}, {"uncorrected_energy_over_this_in_hse06_ev": -0.29, "unpaired_electrons": 3, "carriers": "some trapped elsewhere in the film"}], "unpaired_electrons_tried_in_either_method": [1, 3, 5], "starts": {"HSE06": 3, "r²SCAN": 25}, "largest_force_ev_per_angstrom": 0.019, "relaxed_positions_of_atoms_that_moved_over_0.15_angstrom": {"La7": [2.11, 0.01, 11.66], "La11": [7.5, 9.11, -0.01], "La14": [5.26, 11.73, 13.14], "La21": [10.57, 9.99, 7.57], "La23": [7.61, 7.09, 9.08], "La25": [2.25, 9.5, 0.38], "La27": [8.12, 12.43, 1.95], "La33": [7.5, 10.95, 8.95], "La42": [5.37, 9.19, 2.87], "O44": [10.43, 1.34, 3.86], "O46": [3.36, 7.37, 1.64], "O53": [1.7, 7.21, 11.53], "O56": [9.86, 2.82, 6.57], "O60": [11.29, 8.62, 9.5], "O61": [6.63, 7.64, 1.52], "O62": [8.22, 9.24, 7.79], "O63": [3.62, 11.21, 6.23], "O73": [3.7, 1.93, 0.34], "O74": [3.99, 10.65, 11.27], "O78": [10.15, 12.31, 6.76], "O81": [5.04, 10.31, 8.87], "O84": [6.83, 9.16, 10.42], "O88": [6.49, 10.78, 1.4], "O89": [8.59, 6.54, 11.17], "O90": [9.63, 11.47, 9.79], "O91": [4.16, 8.81, -1.0], "O97": [9.09, 1.91, 9.81], "O103": [5.68, 6.01, 9.8], "Co106": [5.06, 9.53, 10.45]}}, {"charge": "+3", "unpaired_electrons": 4, "carriers": "on or beside the defect", "lowest_of_the_charges_tried_at_fermi_levels": "above 0.20 eV and below 1.50 eV", "formation_energy_in_r2scan_ev": -5.24, "correction_included_in_hse06_ev": 0.99, "bonds_of_the_added_Co": "O at 1.81, O at 1.86, O at 1.86, O at 1.91 Å", "atoms_with_most_spin": [{"atom": "Co106", "spin": 3.08}, {"atom": "O91", "spin": 0.25, "from_the_added_atom_angstrom": 1.8, "bonds": "Co at 1.81, La at 2.40, La at 2.47, La at 2.58 Å"}, {"atom": "O74", "spin": 0.22, "from_the_added_atom_angstrom": 1.9, "bonds": "Co at 1.86, La at 2.36, La at 2.51, La at 2.68 Å"}, {"atom": "O81", "spin": 0.22, "from_the_added_atom_angstrom": 1.9, "bonds": "Co at 1.86, La at 2.56, La at 2.61, La at 2.62, La at 3.04 Å"}], "other_minima": [{"uncorrected_energy_over_this_in_hse06_ev": 0.23, "unpaired_electrons": 2}], "unpaired_electrons_tried_in_either_method": [0, 2, 4], "starts": {"HSE06": 2, "r²SCAN": 17}, "largest_force_ev_per_angstrom": 0.03, "relaxed_positions_of_atoms_that_moved_over_0.15_angstrom": {"La1": [4.88, 6.67, -0.04], "La11": [7.52, 9.14, 0.03], "La14": [5.3, 11.71, 13.17], "La25": [2.27, 9.5, 0.35], "La33": [7.45, 10.92, 8.98], "La42": [5.37, 9.19, 2.91], "O46": [3.32, 7.37, 1.64], "O52": [6.68, 0.89, 0.77], "O53": [1.63, 7.18, 11.54], "O61": [6.58, 7.66, 1.52], "O62": [8.21, 9.23, 7.81], "O63": [3.55, 11.26, 6.17], "O74": [4.07, 10.75, 11.4], "O81": [5.01, 10.23, 8.7], "O84": [6.89, 9.2, 10.52], "O88": [6.53, 10.8, 1.48], "O91": [3.94, 8.66, -1.16], "O97": [9.1, 1.93, 9.79], "O103": [5.69, 5.96, 9.79], "Co106": [5.01, 9.5, 10.41]}}, {"charge": "+2", "unpaired_electrons": 3, "carriers": "on or beside the defect", "lowest_of_the_charges_tried_at_fermi_levels": "above 1.50 eV and below 3.60 eV", "formation_energy_in_r2scan_ev": -4.07, "correction_included_in_hse06_ev": 0.53, "bonds_of_the_added_Co": "O at 1.93, O at 1.93, O at 2.01, O at 2.02 Å", "atoms_with_most_spin": [{"atom": "Co106", "spin": 2.68}], "unpaired_electrons_tried_in_either_method": [1, 3], "starts": {"HSE06": 2, "r²SCAN": 14}, "largest_force_ev_per_angstrom": 0.019, "relaxed_positions_of_atoms_that_moved_over_0.15_angstrom": {"La11": [7.5, 9.13, 0.02], "La14": [5.3, 11.7, 13.17], "La25": [2.3, 9.51, 0.33], "La33": [7.4, 10.88, 9.0], "La42": [5.37, 9.19, 2.92], "O46": [3.3, 7.34, 1.69], "O53": [1.61, 7.19, 11.55], "O61": [6.58, 7.63, 1.55], "O62": [8.21, 9.24, 7.78], "O63": [3.51, 11.27, 6.12], "O74": [4.02, 10.8, 11.47], "O81": [5.01, 10.33, 8.57], "O84": [6.99, 9.13, 10.49], "O88": [6.53, 10.79, 1.48], "O91": [3.95, 8.58, -1.06], "O103": [5.71, 5.93, 9.78], "Co106": [5.01, 9.52, 10.41]}}, {"charge": "+1", "unpaired_electrons": 2, "carriers": "on or beside the defect", "lowest_of_the_charges_tried_at_fermi_levels": "above 3.60 eV and below 3.96 eV", "formation_energy_in_r2scan_ev": -1.55, "correction_included_in_hse06_ev": 0.19, "bonds_of_the_added_Co": "O at 1.89, O at 1.94, O at 2.13 Å", "atoms_with_most_spin": [{"atom": "Co106", "spin": 1.96}], "other_minima": [{"uncorrected_energy_over_this_in_hse06_ev": 0.1, "unpaired_electrons": 2}], "unpaired_electrons_tried_in_either_method": [0, 2, 4], "starts": {"HSE06": 2, "r²SCAN": 16}, "largest_force_ev_per_angstrom": 0.026, "relaxed_positions_of_atoms_that_moved_over_0.15_angstrom": {"La33": [7.28, 10.86, 8.99], "O74": [3.94, 10.78, 11.44], "O84": [7.09, 9.04, 10.4], "O91": [4.76, 8.98, 0.06], "Co106": [5.28, 9.61, 10.8]}}, {"charge": "0", "unpaired_electrons": 1, "carriers": "on or beside the defect", "lowest_of_the_charges_tried_at_fermi_levels": "above 3.96 eV", "formation_energy_in_r2scan_ev": 1.43, "bonds_of_the_added_Co": "O at 1.79, O at 1.83 Å", "atoms_with_most_spin": [{"atom": "Co106", "spin": 1.17}], "unpaired_electrons_tried_in_either_method": [1, 3], "starts": {"HSE06": 1, "r²SCAN": 18}, "largest_force_ev_per_angstrom": 0.048, "relaxed_positions_of_atoms_that_moved_over_0.15_angstrom": {"O52": [6.72, 0.87, 0.84], "O81": [5.01, 10.36, 8.26], "O99": [3.02, 1.26, 9.83], "Co106": [4.55, 10.63, 10.01]}}]}